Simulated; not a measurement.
{"formula": "Ti3Nb3Au", "space_group": "P-1", "property": "magnetic ground state among collinear orders", "method": {"name": "r²SCAN", "program": "dft", "known_error": "On metals with no moment on V to Ni or in an f shell in our tests, it told rightly whether a magnet has a net moment or is an antiferromagnet in 4 of 7, gave moments to 7 of 18 that have no magnetic order, and made weak magnets' moments several times too large. Its competing phases and elements may have used any of our builds. Put on one zero, their energies agreed within 0.13 meV per atom in nine of ten, but about one magnetic run in fifty ended in another state."}, "notes": ["The moments are spins alone, and a site's is that within a sphere whose radius is about 0.4 of its atom's shortest bond.", "A label such as Ti1 counts that element's sites, in the structure's order.", "The values with spin–orbit coupling rest on a further run, with no atom moved and the spins started along c. All the others leave it out.", "The polarisation is averaged over about 0.1 eV."], "caution": "Some of these results are doubtful; see the notes after them.", "structure": {"cell": {"a": 5.594, "b": 7.075, "c": 7.122, "alpha": 117.54, "beta": 97.12, "gamma": 98.12}, "sites": [["Ti", "2i", 0.0468, 0.4329, 0.2814], ["Ti", "2i", 0.2418, 0.0034, 0.9956], ["Ti", "2i", 0.3884, 0.7208, 0.1427], ["Nb", "2i", 0.0929, 0.2779, 0.8535], ["Nb", "2i", 0.1747, 0.1392, 0.424], ["Nb", "2i", 0.3188, 0.8617, 0.5738], ["Au", "2i", 0.4598, 0.5765, 0.7304]], "relaxed_in": "r²SCAN", "starting_structure": "a calculated one from the Alexandria database"}, "values": {"magnetic_order": "ferromagnetic", "kind_of_order_is_decided_in_this_method": false, "net_moment_μB_per_formula_unit": 0.62, "magnetisation_T": 0.06, "site_moments_μB": {"Ti1": 0.13, "Ti2": 0.41, "Ti3": -0.07}, "spin_polarisation_at_fermi_level_percent": 8, "with_spin_orbit": {"sizes_of_spin_moments_μB": {"Ti": {"from": 0.08, "to": 0.41}}, "net_spin_moment_μB_per_formula_unit": 0.67}, "without_it_on_the_same_k_points": {"sizes_of_spin_moments_μB": {"Ti": {"from": 0.08, "to": 0.41}}, "net_spin_moment_μB_per_formula_unit": 0.68}, "list_of_orders": [{"order": "parallel spins", "energy_meV_per_magnetic_atom": 0}, {"order": "spins opposed in none of the Ti2–Ti2 pairs at 2.71 Å, all at 7.07 Å and none at 7.12 Å", "energy_meV_per_magnetic_atom": 0.4}, {"order": "spins opposed in none of the Ti2–Ti2 pairs at 2.71 Å, none at 7.07 Å and all at 7.12 Å", "energy_meV_per_magnetic_atom": 3.5}, {"order": "spins opposed in all of the Ti2–Ti2 pairs at 2.71 Å, none of the Ti1–Ti2 pairs at 2.86 Å, none of the Ti2–Ti2 pairs at 7.07 Å and all at 7.12 Å", "energy_meV_per_magnetic_atom": 7.7}]}, "ground_state": {"method": "r²SCAN", "program": "dft", "energy_above_hull_meV_per_atom": 104}, "notes_on_the_results": {"notes": ["By their coarse meshes of k-points, the list's energies can be several meV off.", "The magnetic order is undecided, since the lowest states are too close to rank with confidence. One of them has opposed spins and no net moment, and the values are for another. DFT often gives a metal weak moments that the real one lacks, so this one's may not be real.", "This is the lowest state found from 17 collinear starts. The list's distances and energies, per magnetic atom, are from rougher runs with fewer k-points, on the structure relaxed from parallel spins. With the full k-points, and relaxed only where that promised a gain, the best other state lies 0.4 meV per magnetic atom higher. The list leaves out further states, from +4.0 up. The atoms that count as magnetic here are 1/3 of the Ti."]}}